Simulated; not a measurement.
{"formula": "Ir3Zn", "space_group": "I4/mmm", "property": "Mössbauer parameters", "of": {"nucleus": "193Ir"}, "method": {"name": "r²SCAN", "program": "dft", "known_error": "These runs use's own PAW data, which differ from the ground state's."}, "notes": ["Spin–orbit coupling is left out, which can move the gradients at and beside Ir. In our tests it moved some heavy elements' by next to nothing, and Bi's in Bi₂Se₃ by over half."], "structure": {"cell": {"a": 3.839, "c": 7.585}, "sites": [["Ir", "2a", 0, 0, 0], ["Ir", "4d", 0, 0.5, 0.25], ["Zn", "2b", 0, 0, 0.5]], "relaxed_in": "r²SCAN", "starting_structure": "a calculated one from the Alexandria database"}, "values": {"sites": {"Ir1": {"isomer_shift_mm_per_s": -0.03, "quadrupole_splitting_mm_per_s": -1.82, "Vzz_1e21_V_per_m2": -11.8, "asymmetry": 0, "Vzz_axis": "along c"}, "Ir2": {"isomer_shift_mm_per_s": -0.1, "quadrupole_splitting_mm_per_s": 1.04, "Vzz_1e21_V_per_m2": 6.74, "asymmetry": 0, "Vzz_axis": "along c"}}, "mean_isomer_shift_mm_per_s": -0.08}, "ground_state": {"method": "r²SCAN", "program": "dft", "energy_above_hull_meV_per_atom": 41, "magnetic_order": "none"}, "notes_on_the_results": {"notes": ["The parameters are for atoms at rest. Velocities are for the γ ray of 73 keV. The splitting has the sign of eQVzz, for the ground level's tabulated quadrupole moment Q of +751 mb (Stone, IAEA, INDC(NDS)-0833, 2021). A site's number counts its element's sites in the structure's order.", "By Löwdin's projections in the DFT code, Ir1's d orbitals hold 7.98 electrons, and dxy + dx²−y² − (dxz + dyz)/2 − dz² is +0.05, with z along the axis of Vzz; Ir2's d orbitals hold 8.07 electrons, and dxy + dx²−y² − (dxz + dyz)/2 − dz² is −0.05, with z along the axis of Vzz. These counts move charge from anions to cations, so they compare only between sites with like neighbours, and to about 0.03 electron. A positive imbalance makes Vzz more positive, but uneven p orbitals, which aren't counted, often outweigh it.", "The isomer shift is against Ir metal, from the density at the nucleus by a straight line that is fitted to the measured shifts of 7 sites. So few sites make the known error itself unsure, and five of them are complex ions, which we calculated in salts of our own choice.", "The remaining notes are on the crystal's structure and ground state.", "The crystal lies 41 meV per atom above another structure of this formula, one from OQMD in space group Imm2."]}, "run_times": {"this_property": ["r²SCAN single point with electric field gradients (4 atoms, 18,000 k-points): 50 s on 4 vCPUs (Intel Xeon).", "r²SCAN single point with electric field gradients on a coarser k-mesh as a check (4 atoms, 6,615 k-points): 40 s on 4 vCPUs (Intel Xeon).", "r²SCAN single point (4 atoms, 3,888 k-points): 14 s on 4 vCPUs (AMD EPYC).", "Together these used 6.9 vCPU-minutes."]}}